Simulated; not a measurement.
{"formula": "CeNiSn3", "space_group": "Cmmm", "property": "relaxed structure and formation energy", "method": {"name": "r²SCAN", "program": "dft", "known_error": "On alloys and other crystals with few anions or none in our tests, it missed measured formation enthalpies by 0.05 eV per atom and volumes by 1.5% on average. Its competing phases and elements may have used any of our builds. Put on one zero, their energies agreed within 0.13 meV per atom in nine of ten, but about one magnetic run in fifty ended in another state."}, "notes": ["A learned potential took the relaxation's first steps, and DFT finished it. No distortion of lower symmetry was looked for, except any that an order of spins or orbitals brings, so the crystal may be unstable against one.", "The values with spin–orbit coupling rest on a further run, with no atom moved and the spins started along c. All the others leave it out.", "The hull is built from a list of measured and predicted phases of these elements, in the same method. Most of those were relaxed by a learned potential and then loosely by DFT, which in a few left the potential's cell as it was.", "In our tests the cohesive energies of 22 transition metals missed by 0.4 eV per atom on average, and a compound carries its elements' errors in proportion.", "The states at the Fermi level are averaged over about 0.1 eV.", "A label such as Sn1 counts that element's sites, in the structure's order.", "The formation energy is relative to fcc Ce, ferromagnetic fcc Ni and grey Sn.", "Our list of phases has no other structure of this formula, so none was compared.", "r²SCAN leaves the 4f electron of trivalent Ce at the Fermi level, which can make an insulator a metal. A partly filled 4f shell has several states in r²SCAN, and a calculation can end in one that is up to 0.1 eV per atom above the lowest. r²SCAN puts grey tin, the reference for Sn, about 0.1 eV per atom too far below white tin, the metal (against the real difference in Mehl et al., arXiv:2010.07168). So a metal's formation energy can be about 0.1 eV too high for each Sn atom, as our fit to measured intermetallics also finds, with a wide scatter. That changes its energy above the hull only where elemental Sn is a competing phase.", "r²SCAN can give a metal moments that are too large, or that the real one lacks, and can choose the wrong order.", "The moment on Ce is the spin alone, without the orbital moment, which opposes the spin and is usually larger."], "structure": {"cell": {"a": 4.506, "b": 23.83, "c": 4.478}, "sites": [["Ce", "4i", 0, 0.1682, 0], ["Ni", "4j", 0, 0.3895, 0.5], ["Sn", "4i", 0, 0.4401, 0], ["Sn", "4j", 0, 0.0601, 0.5], ["Sn", "4j", 0, 0.286, 0.5]], "relaxed_in": "r²SCAN", "before_relaxation": {"source": "a calculated one from the Open Quantum Materials Database", "space_group": "Cmmm", "cell": {"a": 4.533, "b": 24.092, "c": 4.496}, "sites": [["Ce", "4i", 0, 0.1686, 0], ["Ni", "4j", 0, 0.3895, 0.5], ["Sn", "4i", 0, 0.4403, 0], ["Sn", "4j", 0, 0.0598, 0.5], ["Sn", "4j", 0, 0.2862, 0.5]]}}, "values": {"formation_energy_eV_per_atom": -0.533, "energy_above_hull_meV_per_atom": 0, "cohesive_energy_eV_per_atom": 4.21, "band_gap_eV": 0.0, "states_at_fermi_level_per_eV_per_atom": 0.35, "unenhanced_sommerfeld_coefficient_mJ_per_K2_per_mol_of_atoms": 0.83, "density_g_per_cm3": 7.67, "volume_Å3_per_atom": 24.04, "magnetic_order": "antiferromagnetic", "kind_of_order_is_decided_in_this_method": true, "net_moment_μB_per_formula_unit": 0.0, "formation_energy_with_spin_orbit_eV_per_atom": -0.531, "band_gap_with_spin_orbit_eV": 0.0, "states_at_fermi_level_with_spin_orbit_per_eV_per_atom": 0.35, "dimensions_of_bonding": 3, "is_polar": false, "nearest_neighbours_Å": {"Ni–Sn": 2.47, "Ce–Sn": 3.36}, "neighbours": {"Ce": "10 Sn at 3.36 to 3.59 Å and 4 Ni at 3.46 Å", "Ni": "5 Sn (1 at 2.47, 2 at 2.54 and 2 at 2.55 Å) and 4 Ce at 3.46 Å", "Sn1": "2 Ni at 2.54 Å (123° apart), 5 Sn (1 at 2.86 and 4 at 3.18 Å) and 2 Ce at 3.43 Å", "Sn2": "2 Ni at 2.55 Å (124° apart), 5 Sn (1 at 2.86 and 4 at 3.18 Å) and 2 Ce at 3.41 Å", "Sn3": "1 Ni at 2.47 Å, 2 Sn at 2.83 Å and 6 Ce (4 at 3.36 and 2 at 3.59 Å)"}, "lowest_mixture_of_other_formulas": [{"formula": "Ce3Ni2Sn7", "space_group": "Cmmm", "share_of_atoms": 0.8, "formation_energy_eV_per_atom": -0.612, "structure_is_from": "the Materials Project"}, {"formula": "NiSn", "space_group": "P6_3/mmc", "share_of_atoms": 0.133, "formation_energy_eV_per_atom": -0.21}, {"formula": "Sn", "share_of_atoms": 0.067}], "energy_above_that_mixture_meV_per_atom": -15}, "notes_on_the_results": {"notes": ["The relaxed crystal is itself among the listed phases, one from OQMD."]}, "run_times": {"relaxation_and_ground_state": ["The learned potential PET-OMat, first guess at the structure, which DFT may not use (10 atoms): 11 s on 4 vCPUs (AMD EPYC).", "r²SCAN single point, 5 runs (10 atoms, spin-polarised): from 83 s (48 k-points) to 3.4 min (160 k-points, light settings) on 4 vCPUs (Intel Xeon), summing to 13 min.", "r²SCAN single point, 12 runs (spin-polarised): from 40 s (20 atoms, 64 k-points, light settings) to 2.8 min (20 atoms, 98 k-points, light settings) on 16 vCPUs, summing to 17 min.", "r²SCAN single point, 2 runs (20 atoms, 240 k-points, spin-polarised): 3.5 to 20 min each on 32 vCPUs.", "r²SCAN relaxation (10 atoms, 168 k-points, spin-polarised, 6 steps): 1.8 min on 16 vCPUs (Intel Xeon).", "r²SCAN relaxation, 3 runs (20 atoms, spin-polarised): from 12 min (240 k-points, 5 steps) to 30 min (96 k-points, 6 steps) on 32 vCPUs, summing to 56 min.", "r²SCAN single point (10 atoms, 128 k-points, light settings): 12 s on 4 vCPUs (Intel Xeon).", "r²SCAN relaxation, with its SCF unconverged, 3 runs (20 atoms, spin-polarised): from 5.5 min (96 k-points) to 9.4 min (240 k-points) on 16 vCPUs (Intel Xeon), summing to 21 min.", "r²SCAN single point, with its SCF unconverged (20 atoms, 240 k-points, spin-polarised): 9.8 min on 16 vCPUs (Intel Xeon).", "r²SCAN single point with band energies (20 atoms, 240 k-points, bands at 155 k-points, spin-polarised): 7.0 min on 16 vCPUs (Intel Xeon).", "r²SCAN single point with density of states (20 atoms, 48 k-points, 384-point k-mesh for the density of states, spin-polarised): 4.2 min on 16 vCPUs (AMD EPYC).", "r²SCAN+SOC single point with density of states (20 atoms, 48 k-points, 384-point k-mesh for the density of states): 32 min on 32 vCPUs (Intel Xeon).", "Together these used 77 vCPU-hours."]}}